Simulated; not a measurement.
{"formula": "Ba6IrCu", "space_group": "R-3", "property": "relaxed structure and formation energy", "method": {"name": "r²SCAN", "program": "our DFT code", "known_error": "On alloys and other crystals with few anions or none in our tests, it missed measured formation enthalpies by 0.05 eV per atom and volumes by 1.5% on average. Its competing phases and elements may have used any of our builds. Put on one zero, their energies agreed within 0.13 meV per atom in nine of ten, but about one magnetic run in fifty ended in another state."}, "notes": ["A learned potential took the relaxation's first steps, and DFT finished it. No distortion of lower symmetry was looked for, except any that an order of spins or orbitals brings, so the crystal may be unstable against one.", "The values with spin–orbit coupling rest on a further run, with no atom moved and the spins started along c. All the others leave it out. In our tests on six compounds, our DFT code and VASP differed by 0.01 eV per atom on average in the coupling's effect on the formation energy.", "The hull is built from a list of measured and predicted phases of these elements, in the same method. Most of those were relaxed by a learned potential and then loosely by DFT, which in a few left the potential's cell as it was.", "In our tests the cohesive energies of 22 transition metals missed by 0.4 eV per atom on average, and a compound carries its elements' errors in proportion.", "The states at the Fermi level are averaged over about 0.1 eV.", "The formation energy is relative to bcc Ba, fcc Ir and fcc Cu.", "Our list of phases has no other structure of this formula, so none was compared."], "caution": "Some of these results are doubtful; see the notes after them.", "values": {"formation_energy_eV_per_atom": -0.109, "energy_above_hull_meV_per_atom": 50, "cohesive_energy_eV_per_atom": 3.01, "band_gap_eV": 0.0, "states_at_fermi_level_per_eV_per_atom": 0.82, "unenhanced_sommerfeld_coefficient_mJ_per_K2_per_mol_of_atoms": 1.93, "density_g_per_cm3": 4.45, "volume_Å3_per_atom": 50.33, "magnetic_order": "ferromagnetic", "kind_of_order_is_decided_in_this_method": false, "net_moment_μB_per_formula_unit": 0.63, "formation_energy_with_spin_orbit_eV_per_atom": -0.095, "band_gap_with_spin_orbit_eV": 0.0, "states_at_fermi_level_with_spin_orbit_per_eV_per_atom": 0.79, "dimensions_of_bonding": 3, "is_polar": false, "nearest_neighbours_Å": {"Ba–Ir": 3.06, "Ba–Cu": 3.3}, "neighbours": {"Ba": "1 Ir at 3.06 Å and 1 Cu at 3.30 Å (Ir–Ba–Cu 136°)", "Ir": "6 Ba at 3.06 Å [octahedron]", "Cu": "6 Ba at 3.30 Å [octahedron]"}, "lowest_mixture_of_other_formulas": [{"formula": "Ba6Ir", "space_group": "Pnma", "share_of_atoms": 0.841, "formation_energy_eV_per_atom": -0.181, "structure_is_from": "Alexandria"}, {"formula": "BaCu13", "space_group": "Fm-3c", "share_of_atoms": 0.135, "formation_energy_eV_per_atom": -0.011, "structure_is_from": "the Materials Project"}, {"formula": "Ba4Ir", "space_group": "Cmmm", "share_of_atoms": 0.024, "formation_energy_eV_per_atom": -0.211, "structure_is_from": "OQMD"}], "energy_above_that_mixture_meV_per_atom": 50}, "structure": {"cell": {"a": 7.87, "c": 22.519}, "sites": [["Ba", "18f", 0.0071, 0.3189, 0.0795], ["Ir", "3a", 0, 0, 0], ["Cu", "3b", 0, 0, 0.5]], "relaxed_in": "r²SCAN", "before_relaxation": {"source": "a calculated one from the Alexandria database", "space_group": "R-3", "cell": {"a": 7.893, "c": 22.577}, "sites": [["Ba", "18f", 0.0054, 0.3208, 0.0799], ["Ir", "3a", 0, 0, 0], ["Cu", "3b", 0, 0, 0.5]]}}, "notes_on_the_results": {"notes": ["The relaxed crystal is itself among the listed phases, one from Alexandria.", "The magnetic order is undecided, since no order with opposed spins was tried. DFT often gives a metal weak moments that the real one lacks, so this one's may not be real."]}, "run_times": {"relaxation_and_ground_state": ["The learned potential PET-MAD, first guess at the structure, which DFT may not use (8 atoms): 12 s on 4 vCPUs (Intel Xeon).", "Our DFT code, r²SCAN single point, 4 runs (8 atoms): from 11 s (98 k-points, light settings) to 35 s (98 k-points, spin-polarised, light settings) on 4 vCPUs (AMD EPYC), summing to 95 s.", "Our DFT code, r²SCAN relaxation, 3 runs (8 atoms): from 19 s (245 k-points, 5 steps) to 59 s (245 k-points, spin-polarised, 3 steps) on 16 vCPUs (AMD EPYC), summing to 1.8 min.", "Our DFT code, r²SCAN single point with band energies (8 atoms, 245 k-points, bands at 112 k-points, spin-polarised): 42 s on 16 vCPUs (AMD EPYC).", "Our DFT code, r²SCAN single point with density of states (8 atoms, 4×4×4 k-mesh, 8×8×8 k-mesh for the density of states, spin-polarised): 22 s on 16 vCPUs (AMD EPYC).", "Our DFT code, r²SCAN+SOC single point with density of states (8 atoms, 4×4×4 k-mesh, 8×8×8 k-mesh for the density of states): 73 s on 16 vCPUs (AMD EPYC).", "Together these used 72 vCPU-minutes."]}}